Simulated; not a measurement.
{"formula": "SrV2O6", "space_group": "Pnma", "property": "thermal expansion", "method": {"name": "the quasi-harmonic approximation to first order (Grüneisen's relation), by finite displacements in r²SCAN", "program": "The DFT code for the forces and stresses, with our own scripts for the phonons and their sums", "known_error": "In our test of r²SCAN on 31 insulators without moments, mostly simple and all bonded in three dimensions, the mean coefficient near 300 K was typically 9% from the measured one, and nine in ten were within 20%, while the seven whose axes were compared, all uniaxial, were typically 1 × 10⁻⁶/K off along an axis and 4 at worst, which a crystal that expands more may exceed."}, "notes": ["The phonons are frozen waves at 2 special wavevectors, in supercells of up to 72 atoms, with the crystal pulled and pushed by up to 0.8%.", "The modes and the stiffness are kept as at 0 K, so above 300 K a real crystal's coefficient usually rises further than these do.", "The full quasi-harmonic approximation, which lets the crystal soften as it swells, tends to overshoot in insulators. Here the full approximation takes each frequency as a straight line in the strain. In our test on seven cubic crystals, a fifth to a third of its rise over the first-order value came from that simplification.", "In our test, a finer set of wavevectors typically moved the Grüneisen parameter of a group of modes by under 0.1, but by up to 0.4, and its mean frequency by up to 6%.", "The listed modes are at the volume of 0 K, and their Grüneisen parameters are for pressure from all sides. A single mode's is less sure than a group's, above all at a low frequency.", "Left out are defects, melting and other changes of phase, and any anharmonicity beyond the modes' shift with strain.", "A mean coefficient is over the directions, and at one temperature unless a range is named. The bulk moduli are Reuss's bound. Those at 0 and 300 K are the static lattice's at those temperatures' volumes, so they have only the softening that comes from swelling. The modes are grouped by frequency, and their Grüneisen parameters are weighted by heat capacity. Those, the thermal pressures and any compliances are at the volume of 0 K with zero-point motion, and the mean coefficient is the thermal pressure over three times the modulus there.", "Wavevectors q are in the reciprocal axes of the conventional cell.", "The remaining notes are on the crystal's structure and ground state.", "In our tests on thirteen oxides of pentavalent V, the gap in r²SCAN was from 13% narrower than the measured one to 30% wider, and more often wider."], "caution": "Some of these results are doubtful; see the notes after them.", "structure": {"cell": {"a": 9.688, "b": 3.645, "c": 12.72}, "sites": [["Sr", "4c", 0.1338, 0.25, 0.1175], ["V", "4c", 0.0025, 0.25, 0.6327], ["V", "4c", 0.2427, 0.25, 0.4065], ["O", "4c", 0.0336, 0.25, 0.4036], ["O", "4c", 0.171, 0.25, 0.6082], ["O", "4c", 0.2818, 0.25, 0.284], ["O", "4c", 0.308, 0.25, 0.9306], ["O", "4c", 0.3927, 0.25, 0.4749], ["O", "4c", 0.4744, 0.25, 0.7399]], "relaxed_in": "r²SCAN", "starting_structure": "a measured one from the Crystallography Open Database"}, "values": {"mean_linear_expansion_at_300_K_1e-6_per_K": 11.2, "expansion_by_axis_at_300_K_1e-6_per_K": {"a": 6.7, "b": 9.3, "c": 17.7}, "thermal_pressure_by_axis_at_300_K_MPa_per_K": {"a": 2.6, "b": 3.3, "c": 2.3}, "compliances_at_0_K_per_TPa": {"S11": 10.6, "S22": 5.94, "S33": 14.8, "S12": -2.8, "S13": -4.8, "S23": -1.31}, "mean_linear_expansion_by_temperature_1e-6_per_K": {"100 K": 6.5, "200 K": 9.9, "300 K": 11.2, "400 K": 11.9, "500 K": 12.2, "700 K": 12.6, "1000 K": 12.8, "1300 K": null}, "mean_linear_expansion_from_300_to_1000_K_1e-6_per_K": 12.4, "fully_quasi_harmonic_expansion_at_300_K_1e-6_per_K": 12.1, "mean_gruneisen_parameter_at_300_K": 1.02, "mean_frequency_by_third_of_the_modes_cm-1": {"lowest": 142, "middle": 316, "highest": 707}, "gruneisen_parameter_by_third_of_the_modes": {"lowest": 1.5, "middle": 0.9, "highest": 0.4}, "part_of_mean_expansion_by_third_of_the_modes_1e-6_per_K": {"lowest": 7.0, "middle": 3.5, "highest": 0.8}, "thermal_pressure_at_300_K_MPa_per_K": 2.5, "zero_point_swelling_percent_of_volume": 0.69, "volume_at_300_K_Å3_per_atom": 12.65, "density_at_300_K_g_per_cm3": 4.16, "static_bulk_modulus_GPa": 78, "bulk_modulus_at_0_K_GPa": 74, "bulk_modulus_at_300_K_GPa": 71, "heat_capacity_at_constant_pressure_at_300_K_J_per_K_mol_atoms": 18.7, "specific_heat_at_300_K_J_per_g_K": 0.589, "calculated_wavevectors": [{"at": "q = (1/2, 0, 1/2)", "percent_of_zone": 50.0, "modes_as_cm-1_and_gruneisen_parameter": [[50, 2.1], [50, 2.1], [60, 1.1], [60, 1.1], [65, 1.2], [65, 1.2], [82, 1.9], [82, 1.9], [95, 2.5], [95, 2.5], [97, 2.2], [97, 2.2], [105, 2.2], [105, 2.2], [120, 2.2], [120, 2.2], [123, 1.6], [123, 1.6], [128, 2.3], [128, 2.3], [135, 1.9], [135, 1.9], [137, 2.2], [137, 2.2], [168, 1.1], [168, 1.1], [169, 2.0], [169, 2.0], [171, 1.3], [171, 1.3], [171, 1.22], [171, 1.22], [197, 1.05], [197, 1.05], [215, 1.75], [215, 1.75], [247, 1.09], [247, 1.09], [247, 0.69], [247, 0.69], [251, 1.04], [251, 1.04], [254, 0.95], [254, 0.95], [269, 0.64], [269, 0.64], [278, 1.39], [278, 1.39], [279, 1.52], [279, 1.52], [280, 0.6], [280, 0.6], [290, 0.83], [290, 0.83], [304, 0.81], [304, 0.81], [304, 0.79], [304, 0.79], [311, 0.29], [311, 0.29], [312, 1.46], [312, 1.46], [324, 1.04], [324, 1.04], [350, 0.36], [350, 0.36], [375, 0.45], [375, 0.45], [398, 0.62], [398, 0.62], [415, 0.75], [415, 0.75], [439, 1.41], [439, 1.41], [439, 1.1], [439, 1.1], [446, 0.57], [446, 0.57], [457, 0.66], [457, 0.66], [498, -0.17], [498, -0.17], [507, 0.04], [507, 0.04], [550, -0.35], [550, -0.35], [563, -0.32], [563, -0.32], [656, 0.34], [656, 0.34], [663, 0.49], [663, 0.49], [815, 0.46], [815, 0.46], [861, 0.41], [861, 0.41], [892, 0.07], [892, 0.07], [911, 0.18], [911, 0.18], [942, 0.29], [942, 0.29], [956, 0.19], [956, 0.19], [1029, 0.07], [1029, 0.07], [1034, 0.06], [1034, 0.06]]}, {"at": "q = (1/2, 1/2, 1/2)", "percent_of_zone": 50.0, "modes_as_cm-1_and_gruneisen_parameter": [[83, 1.6], [83, 1.6], [83, 1.6], [83, 1.6], [104, 1.9], [104, 1.9], [104, 1.9], [104, 1.9], [129, 0.8], [129, 0.8], [129, 0.8], [129, 0.8], [152, 0.9], [152, 0.9], [152, 0.9], [152, 0.9], [171, 1.0], [171, 1.0], [171, 1.0], [171, 1.0], [176, 1.18], [176, 1.18], [176, 1.18], [176, 1.18], [194, 0.71], [194, 0.71], [194, 0.71], [194, 0.71], [200, 1.37], [200, 1.37], [200, 1.37], [200, 1.37], [208, 0.72], [208, 0.72], [208, 0.72], [208, 0.72], [237, 1.49], [237, 1.49], [237, 1.49], [237, 1.49], [253, 0.85], [253, 0.85], [253, 0.85], [253, 0.85], [266, 0.57], [266, 0.57], [266, 0.57], [266, 0.57], [286, 1.18], [286, 1.18], [286, 1.18], [286, 1.18], [357, 0.49], [357, 0.49], [357, 0.49], [357, 0.49], [369, 0.81], [369, 0.81], [369, 0.81], [369, 0.81], [386, 0.79], [386, 0.79], [386, 0.79], [386, 0.79], [393, 0.82], [393, 0.82], [393, 0.82], [393, 0.82], [403, 0.66], [403, 0.66], [403, 0.66], [403, 0.66], [423, 0.72], [423, 0.72], [423, 0.72], [423, 0.72], [463, 0.15], [463, 0.15], [463, 0.15], [463, 0.15], [491, 0.07], [491, 0.07], [491, 0.07], [491, 0.07], [693, 0.42], [693, 0.42], [693, 0.42], [693, 0.42], [717, 0.59], [717, 0.59], [717, 0.59], [717, 0.59], [835, 0.54], [835, 0.54], [835, 0.54], [835, 0.54], [872, 0.12], [872, 0.12], [872, 0.12], [872, 0.12], [909, 0.28], [909, 0.28], [909, 0.28], [909, 0.28], [1002, 0.02], [1002, 0.02], [1002, 0.02], [1002, 0.02]]}]}, "measured": ["Measured: volume 12.49 Å³/atom (diffraction)."], "ground_state": {"method": "r²SCAN", "program": "dft", "energy_above_hull_meV_per_atom": 0, "magnetic_order": "none"}, "notes_on_the_results": {"notes": ["The wavevectors were chosen by the learned potentials PET-OMAD and PET-MAD, which give 10.1 and 8.6 × 10⁻⁶/K for the mean coefficient at 300 K, on structures that the potentials relaxed and DFT didn't. In our tests on smaller cells such a set typically missed a denser one's mean coefficient by 1%, and one time in ten by 4%, and an axis by three times as much.", "By 1300 K its length along an axis has changed by over 1.7%, beyond which this first-order theory isn't trusted. At face value, and if the crystal stays solid, its mean coefficient is 12.9 × 10⁻⁶/K at 1300 K, which isn't counted as a result.", "Modes with a negative Grüneisen parameter cancel under 1% of what the rest adds to the mean coefficient.", "In DFT the crystal has no imaginary mode at the wavevectors that were calculated for these numbers, near the volume that zero-point motion gives it. It is stable throughout the zone in the learned potentials PET-OMAD, PET-MAD and PET-OMat, on structures that the potentials relaxed and DFT didn't.", "A separate calculation of its harmonic spectrum, by frozen waves, found no imaginary mode at its own wavevectors."]}, "run_times": {"this_property": ["The learned potential PET-OMAD, relaxation, and quasi-harmonic phonons in supercells (36-atom unit cell): 5.3 min on 16 vCPUs (AMD EPYC).", "The learned potential PET-MAD, relaxation, and quasi-harmonic phonons in supercells (36-atom unit cell): 4.8 min on 16 vCPUs (Intel Xeon).", "The learned potential PET-OMat, relaxation, and quasi-harmonic phonons in supercells (36-atom unit cell): 3.3 min on 16 vCPUs (Intel Xeon).", "r²SCAN single point, 244 runs: from 8 s (36 atoms, 60 k-points) to 87 s (72 atoms, 24 k-points) on 16 vCPUs, summing to 2.9 h.", "Together these used 51 vCPU-hours."]}}